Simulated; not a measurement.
{"formula": "GaN", "space_group": "P6_3mc", "property": "relaxed structure and ground state", "method": {"name": "r²SCAN-L", "program": "VASP 6.6.1", "in_general": "The crystal is relaxed with density functional theory in VASP, a plane-wave PAW code, using r²SCAN-L, a meta-GGA functional that takes the density's Laplacian in place of the orbitals' kinetic energy, with spin. DFT starts from a learned potential's guess (PET-MAD or PET-OMat) where that lies near the starting structure, and from the starting structure too where the guess goes far. A few collinear magnetic orders are tried wherever a moment survives, and the relaxation keeps the starting symmetry unless such an order lowers it. All this is at 0 K, for perfectly ordered crystals, without zero-point energy, spin–orbit coupling, a Hubbard U or long-range dispersion forces. VASP gives the energies, forces and stresses, and our own optimiser moves the atoms and the cell, with the stress corrected for the finite cutoff. With moments it converges badly in VASP at these settings. In our tests on 16 small magnets a tenth of its runs failed, and only four crystals had a result after four or more hours on 16 CPUs. Four elements that it doesn't take here converged in it to energies that seem too low by over 0.1 eV per atom, and a compound could do the same.", "caveats": ["In our tests this functional took one or more elements, which it isn't run on, to energies that seem too low by over 0.1 eV per atom. A compound could do the same."]}, "structure": {"cell": {"a": 3.199, "c": 5.214}, "sites": [["Ga", "2b", "1/3", "2/3", 0], ["N", "2b", "1/3", "2/3", 0.3765]], "relaxed_in": "r²SCAN-L", "starting_structure": "a calculated one from the Materials Project", "before_relaxation": {"space_group": "P6_3mc", "cell": {"a": 3.189, "c": 5.192}, "sites": [["Ga", "2b", "1/3", "2/3", 0], ["N", "2b", "1/3", "2/3", 0.3768]]}}, "values": {"volume_Å3_per_atom": 11.55, "density_g_per_cm3": 6.02, "formation_energy_eV_per_atom": -0.569, "band_gap_eV": 1.94, "least_direct_gap_eV": 1.94, "magnetic_order": "none"}, "notes_on_the_results": {"notes": ["Relaxed GaN: space group P6_3mc, 4 atoms in the primitive cell, 11.55 Å³ per atom, 6.02 g/cm³", "Neighbours: Ga has 4 N at 1.96 Å [GaN₄ tetrahedron]. N has 4 Ga at 1.96 Å. The shortest Ga–Ga distance is 3.19 Å.", "Formation energy: −0.569 eV per atom, from α-Ga (space group Cmce) and N₂ molecules.", "Magnetism: no moments survive from a start with parallel spins.", "Band gap (r²SCAN-L): 1.94 eV, direct, at Γ."]}, "run_times": {"this_calculation": ["VASP, r²SCAN-L single point, 2 runs (4 atoms): 32 s (144 k-points, spin-polarised, light settings) and 49 s (600 k-points) on 4 vCPUs.", "The learned potential PET-OMat, finite-difference Hessian to precondition DFT's relaxation (4 atoms): 7 s on 4 vCPUs (Intel Xeon).", "VASP, r²SCAN-L relaxation (4 atoms, 144 k-points, 3 steps): 95 s on 4 vCPUs (AMD EPYC).", "VASP, r²SCAN-L single point with band energies (4 atoms, 245 k-points, bands at 128 k-points): 92 s on 4 vCPUs (AMD EPYC).", "Together these used 18 vCPU-minutes."]}}